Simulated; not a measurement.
{"formula": "CeSI", "space_group": "Pbca", "property": "magnetic ordering temperature, exchange couplings and magnons", "method": {"name": "r²SCAN+rVV10 fit to collinear orders' energies, with a classical Monte Carlo", "program": "The DFT code and UppASD 6.0.2", "known_error": "Our tests had too few crystals with such spins to give its error."}, "notes": ["These values belong to the calculated collinear order, which may well not be the real one, and another order would have others.", "The couplings are from the energies of collinear orders, with the relaxed crystal held. 21 runs were made, in cells of up to 48 atoms. The k-meshes have 12 to 24 points.", "The Curie–Weiss temperature is much rougher than an ordering temperature, and can have the wrong sign where couplings compete.", "With the same couplings, quantum spins S would have mean-field and Curie–Weiss temperatures (S + 1)/S times as large as these classical ones.", "The remaining notes are on the crystal's structure and ground state.", "A real form can lie above another if it is made at high pressure or temperature. DFT can also misrank two forms, as r²SCAN puts rutile above anatase, and hcp Co above bcc.", "r²SCAN leaves the 4f electron of trivalent Ce at the Fermi level, which can make an insulator a metal. A partly filled 4f shell has several states in r²SCAN, and a calculation can end in one that is up to 0.1 eV per atom above the lowest.", "r²SCAN+rVV10 can choose the wrong magnetic order, or give one to a crystal that really has none."], "caution": "Some of these results are doubtful; see the notes after them.", "values": {"curie_temperature_K": null}, "structure": {"cell": {"a": 7.041, "b": 14.353, "c": 7.34}, "sites": [["Ce", "8c", 0.2425, 0.0839, 0.0289], ["S", "8c", -0.0004, 0.5242, 0.7576], ["I", "8c", 0.1835, 0.6989, 0.4072]], "relaxed_in": "r²SCAN+rVV10", "starting_structure": "a measured one from the Crystallography Open Database"}, "ground_state": {"method": "r²SCAN+rVV10", "program": "dft", "energy_above_hull_meV_per_atom": 6, "magnetic_order": "ferromagnetic", "kind_of_order_is_decided_in_this_method": false}, "notes_on_the_results": {"notes": ["Those differ slightly, which adds to the error of any difference between the runs, and can by itself fail a check.", "The fit is too poor for any of the figures below to be given as a value. Such a misfit comes from couplings of more than two spins, from orbitals that are filled differently in different orders, or from longer couplings than could be fitted.", "They are fitted to E = −Σ J e·e over pairs of unit vectors, so a positive J favours parallel spins. There are 7 couplings, out to 6.0 Å, which take in those of longer bonds. Of the couplings, 6 are too small to tell from none, and taken as none. The fit misses the energies by 0.71 meV per spin, where those energies span 3.1 meV per spin. The spins are Ce 1.0 μB, by the orders' net moments. Spin–orbit coupling is left out, and the functional describes the f moments of Ce badly, so what follows may be far from the truth.", "The chief couplings in meV, each with the first atom's number of such neighbours: Ce–Ce +0.23 (2 at 5.40 Å).", "All of one atom's couplings add up to: Ce +0.46 meV.", "In the model this order is stable against every small turn, so no spiral, canting or other order lies lower.", "In a classical Monte Carlo (UppASD) it orders at 0.04 K, against 1.8 K in mean field. Its couplings of over a twentieth of the strongest join the spins only into chains. The Monte Carlo's figure then rests on what little holds the order together, and on the shape of the sample that was simulated, so it isn't given as a value. Whether and where the real crystal orders would also depend on quantum fluctuations and on the anisotropy, which is left out. The Curie–Weiss temperature is +1.8 K for these classical spins.", "Magnons, by UppASD's linear spin-wave theory without anisotropy: their band is 1.8 meV wide, and some spins twist almost freely, at least in one direction, so no stiffness is given for the long waves.", "The remaining notes are on the crystal's structure and ground state.", "The crystal lies 6 meV per atom above another structure of this formula, one built by analogy with a form of SmSI, in space group R-3m.", "The magnetic order is undecided, since the lowest states are too close to rank with confidence.", "Beside the open 4f shell of trivalent Ce, the gap in r²SCAN+rVV10 usually opens at the 4f levels, and one of this size was typically a third of HSE06's in our tests."]}, "run_times": {"this_property": ["r²SCAN+rVV10 single point, 16 runs (spin-polarised): from 7.0 min (24 atoms, 24 k-points) to 45 min (48 atoms, 12 k-points) on 16 vCPUs, summing to 6.6 h.", "r²SCAN+rVV10 single point, 3 runs (48 atoms, 12 k-points, spin-polarised): 38 to 56 min each on 32 vCPUs (AMD EPYC), summing to 2.3 h.", "r²SCAN+rVV10 single point, 2 runs (48 atoms, 12 k-points, spin-polarised): 68 to 80 s each on 16 vCPUs (AMD EPYC).", "r²SCAN+rVV10 single point, with its SCF unconverged, 2 runs (48 atoms, 12 k-points, spin-polarised): 18 to 24 min each on 16 vCPUs.", "UppASD, classical Heisenberg Monte Carlo temperature scan with the model's ground state and spin waves (8 spins and 8 couplings per cell, supercells of some thousands of spins): 52 s on 16 vCPUs (AMD EPYC).", "Together these used 192 vCPU-hours."]}}